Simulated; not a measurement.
{"formula": "Sr2Pd3In2", "space_group": "C2/m", "property": "Bader charges", "method": {"name": "r²SCAN, with Bader's analysis of the density", "program": "our DFT code", "known_error": "In our tests on over 100 crystals, our DFT code's and VASP's mean charges of an element differed by 0.01 e in the median, and by about 0.3 e at most, in perchlorates, where our DFT code's match a calculation with all the electrons."}, "notes": ["Sites are numbered by element in the order of the structure's list, and are given only where an element's atoms differ by 0.05 e or more.", "A Bader charge is not an oxidation state: in a salt it's usually smaller, and in an alloy it also counts how the atoms share the space.", "Our own script averages the atoms' charges, and gives any maximum of the density on a bond between two like atoms of a non-metal or metalloid to those atoms.", "Electrons between the atoms, as in an electride, count as an atom's unless the density has a maximum there."], "structure": {"cell": {"a": 12.265, "b": 4.113, "c": 7.407, "beta": 116.55}, "sites": [["Sr", "4i", 0.3796, 0, 0.2248], ["Pd", "2a", 0, 0, 0], ["Pd", "4i", 0.0966, 0, 0.435], ["In", "4i", 0.3361, 0, 0.7333]], "relaxed_in": "r²SCAN", "starting_structure": "a calculated one from the Alexandria database"}, "values": {"mean_charges_e": {"Sr": 1.32, "Pd": -0.91, "In": 0.05}, "charges_of_unlike_sites_e": {"Pd1": -0.84, "Pd2": -0.95}, "mean_basin_volumes_Å3": {"Sr": 20.0, "Pd": 25.3, "In": 25.6}}, "ground_state": {"method": "r²SCAN", "program": "our DFT code", "energy_above_hull_meV_per_atom": 109, "magnetic_order": "none"}, "run_times": {"this_property": ["Our DFT code, r²SCAN single point with Bader charges (7 atoms, 576 k-points): 19 s on 16 vCPUs (Intel Xeon)."]}}